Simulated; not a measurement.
{"series": "The Σ49 (853)[-111] symmetric tilt boundary in bcc crystals", "what_changes": "the crystal", "about": "These values are gathered from the members' own records, and the series may have further members that aren't given here. A pair of members is compared in the methods that have both. The methods disagree on it if two put it in opposite orders, each by more than any stated margin, and it's otherwise too close to tell if one is within that margin. Signs are counted likewise. A percentage is null where the mean size is within the margin. Agreement between methods doesn't show that they're right.", "quantities": [{"quantity": "the boundary's energy, in J/m²", "methods_and_checks": ["DFT at 0 K in the DFT code, on the lowest form that a search with potentials found, but for any that was set aside. r²SCAN relaxed it, and PBEsol and RPBE are single points, scaled to their own bulk volumes. The parted faces keep the boundary's repeat, with no larger reconstruction, and may keep part of the boundary. This sort missed its lab check, of clean boundaries in metals. The median of three of our higher-energy boundaries stood for a polycrystal. The energies were measured hot, and ours are at 0 K. Works of separation are unchecked."], "members": [{"member": "Mo", "r²SCAN": 1.956, "PBEsol": 1.915, "RPBE": 1.756}, {"member": "Ta", "r²SCAN": 1.102, "PBEsol": 1.142, "RPBE": 1.036}, {"member": "W", "r²SCAN": 2.48, "PBEsol": 2.373, "RPBE": 2.208}], "agreement": {"margin": 0.02, "all methods": {"on_each_member's_sign": {"agree": 3, "disagree": 0}, "on_each_pair's_order": {"agree": 3, "disagree": 0}}, "PBEsol against r²SCAN": {"on_each_member's_sign": {"agree": 3, "disagree": 0}, "on_each_pair's_order": {"agree": 3, "disagree": 0}, "mean_difference": -0.036, "mean_absolute_difference_as_percent_of_the_mean_size": 3.4, "mean_absolute_difference_in_changes_between_members_as_percent_of_their_mean_size": 10.7}, "RPBE against r²SCAN": {"on_each_member's_sign": {"agree": 3, "disagree": 0}, "on_each_pair's_order": {"agree": 3, "disagree": 0}, "mean_difference": -0.179, "mean_absolute_difference_as_percent_of_the_mean_size": 9.7, "mean_absolute_difference_in_changes_between_members_as_percent_of_their_mean_size": 14.9}}}, {"quantity": "the work of separation, in J/m²", "methods_and_checks": ["DFT at 0 K in the DFT code, on the lowest form that a search with potentials found, but for any that was set aside. r²SCAN relaxed it, and PBEsol and RPBE are single points, scaled to their own bulk volumes. The parted faces keep the boundary's repeat, with no larger reconstruction, and may keep part of the boundary. This sort missed its lab check, of clean boundaries in metals. The median of three of our higher-energy boundaries stood for a polycrystal. The energies were measured hot, and ours are at 0 K. Works of separation are unchecked."], "members": [{"member": "Mo", "r²SCAN": 4.53, "PBEsol": 4.8, "RPBE": 3.89}, {"member": "Ta", "r²SCAN": 4.59, "PBEsol": 4.66, "RPBE": 3.93}, {"member": "W", "r²SCAN": 5.12, "PBEsol": 5.31, "RPBE": 4.44}], "agreement": {"margin": 0.04, "all methods": {"on_each_member's_sign": {"agree": 3, "disagree": 0}, "on_each_pair's_order": {"agree": 2, "disagree": 1}}, "PBEsol against r²SCAN": {"on_each_member's_sign": {"agree": 3, "disagree": 0}, "on_each_pair's_order": {"agree": 2, "disagree": 1}, "mean_difference": 0.177, "mean_absolute_difference_as_percent_of_the_mean_size": 3.7, "mean_absolute_difference_in_changes_between_members_as_percent_of_their_mean_size": 33.9}, "RPBE against r²SCAN": {"on_each_member's_sign": {"agree": 3, "disagree": 0}, "on_each_pair's_order": {"agree": 2, "disagree": 0, "too_close_to_tell": 1}, "mean_difference": -0.66, "mean_absolute_difference_as_percent_of_the_mean_size": 13.9, "mean_absolute_difference_in_changes_between_members_as_percent_of_their_mean_size": 6.8}}}, {"quantity": "the excess volume, in Å³/Å²", "methods_and_checks": ["DFT at 0 K in the DFT code, on the lowest form that a search with potentials found, but for any that was set aside. r²SCAN relaxed it, and PBEsol and RPBE are single points, scaled to their own bulk volumes. The parted faces keep the boundary's repeat, with no larger reconstruction, and may keep part of the boundary. This sort missed its lab check, of clean boundaries in metals. The median of three of our higher-energy boundaries stood for a polycrystal. The energies were measured hot, and ours are at 0 K. Works of separation are unchecked."], "members": [{"member": "Mo", "r²SCAN": 0.23}, {"member": "Ta", "r²SCAN": 0.06}, {"member": "W", "r²SCAN": 0.26}]}]}